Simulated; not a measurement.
{"formula": "KLi2AcSb2", "space_group": "P-3m1", "property": "relaxed structure and formation energy", "method": {"name": "r²SCAN+rVV10", "program": "dft", "known_error": "On compounds with a large volume per atom in our tests, it missed measured formation enthalpies by 0.06 eV per atom and volumes by 1.7% on average."}, "notes": ["A learned potential took the relaxation's first steps, and DFT finished it. No distortion of lower symmetry was looked for, except any that an order of spins or orbitals brings, so the crystal may be unstable against one.", "The values with spin–orbit coupling rest on a further run, with no atom moved. All the others leave it out.", "The hull is built from a list of measured and predicted phases of these elements, in the same method. Most of those were relaxed by a learned potential and then loosely by DFT, which in a few left the potential's cell as it was.", "The formation energy is relative to bcc K, bcc Li, fcc Ac and rhombohedral Sb.", "Our list of phases has no other structure of this formula, so none was compared.", "Actinium has no stable isotope, so this crystal is radioactive.", "Without spin–orbit coupling, a narrow gap in r²SCAN+rVV10 of a compound of Sb, Te, Hg or Tl can be too wide as well as too narrow.", "With spin–orbit coupling a gap in r²SCAN+rVV10 is usually too narrow, so it needn't be nearer the real one than the gap without."], "values": {"formation_energy_eV_per_atom": -0.977, "energy_above_hull_meV_per_atom": 0, "cohesive_energy_eV_per_atom": 3.24, "band_gap_eV": 1.02, "gap_is_direct": false, "least_direct_gap_eV": 1.52, "density_g_per_cm3": 4.84, "volume_Å3_per_atom": 29.91, "magnetic_order": "none", "formation_energy_with_spin_orbit_eV_per_atom": -0.978, "band_gap_with_spin_orbit_eV": 0.83, "least_direct_gap_with_spin_orbit_eV": 1.41, "dimensions_of_bonding": 3, "is_polar": false, "nearest_neighbours_Å": {"Li–Sb": 2.8, "Ac–Sb": 3.43, "K–Li": 3.49}, "neighbours": {"K": "6 Li at 3.49 Å and 6 Sb at 3.71 Å", "Li": "3 Sb at 2.80 Å, 3 K at 3.49 Å and 3 Ac at 3.65 Å", "Ac": "6 Sb at 3.43 Å and 6 Li at 3.65 Å", "Sb": "3 Li at 2.80 Å, 3 Ac at 3.43 Å and 3 K at 3.71 Å"}, "lowest_mixture_of_other_formulas": [{"formula": "Li3AcSb2", "space_group": "P-3m1", "share_of_atoms": 0.667, "formation_energy_eV_per_atom": -1.015, "structure_is_by_analogy": true}, {"formula": "K3Sb", "space_group": "P6_3/mmc", "share_of_atoms": 0.222, "formation_energy_eV_per_atom": -0.551, "structure_is_from": "the Materials Project"}, {"formula": "AcSb", "space_group": "Fm-3m", "share_of_atoms": 0.111, "formation_energy_eV_per_atom": -1.499, "structure_is_by_analogy": true}], "energy_above_that_mixture_meV_per_atom": -11}, "structure": {"cell": {"a": 4.808, "c": 8.966}, "sites": [["K", "1a", 0, 0, 0], ["Li", "2d", "1/3", "2/3", 0.2363], ["Ac", "1b", 0, 0, 0.5], ["Sb", "2d", "1/3", "2/3", 0.725]], "relaxed_in": "r²SCAN+rVV10", "before_relaxation": {"source": "a calculated one from the Alexandria database", "space_group": "P-3m1", "cell": {"a": 4.837, "c": 9.137}, "sites": [["K", "1a", 0, 0, 0], ["Li", "2d", "1/3", "2/3", 0.2478], ["Ac", "1b", 0, 0, 0.5], ["Sb", "2d", "1/3", "2/3", 0.7199]]}}, "notes_on_the_results": {"notes": ["The relaxed crystal is itself among the listed phases, one from Alexandria.", "No moments survive from a start with parallel spins.", "The band gap is indirect, from Γ to L. The least direct gap lies at L."]}, "run_times": {"relaxation_and_ground_state": ["The learned potential PET-MAD, first guess at the structure, which DFT may not use (6 atoms): 13 s on 4 vCPUs (Intel Xeon).", "r²SCAN+rVV10 single point, 3 runs (6 atoms): from 12 s (48 k-points) to 31 s (75 k-points, spin-polarised) on 4 vCPUs (Intel Xeon), summing to 59 s.", "r²SCAN+rVV10 relaxation (6 atoms, 75 k-points, 6 steps): 64 s on 4 vCPUs (AMD EPYC).", "r²SCAN+rVV10 single point with band energies, 2 runs (6 atoms, 75 k-points): 12 s (bands at 22 k-points) and 19 s (bands at 69 k-points) on 4 vCPUs.", "r²SCAN+rVV10+SOC single point with band energies (6 atoms, 48 k-points, bands at 10 k-points): 35 s on 4 vCPUs (AMD EPYC).", "r²SCAN+rVV10+SOC single point with band energies (6 atoms, 48 k-points, with a search for the band edges over many further k-points): 47 s on 16 vCPUs (AMD EPYC).", "Together these used 26 vCPU-minutes."]}}